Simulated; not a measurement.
{"formula": "PbMnInBr5", "space_group": "C2/c", "property": "magnetic ground state among collinear orders", "method": {"name": "r²SCAN+U+rVV10 (U = 1.7 eV on Mn)", "program": "dft", "known_error": "On oxides and halides with a U in our tests, it told rightly whether a magnet has a net moment or is an antiferromagnet in 158 of 184, missed measured ordered moments by 0.3 μB on average, and gave an order to 10 of 11 that really have none. Its competing phases and elements may have used any of our builds. Put on one zero, their energies agreed within 0.13 meV per atom in nine of ten, but about one magnetic run in fifty ended in another state."}, "notes": ["The moments are spins alone, and a site's is that within a sphere whose radius is about 0.4 of its atom's shortest bond.", "The values with spin–orbit coupling rest on a further run, with no atom moved and the spins started along c. All the others leave it out.", "In our tests on five chlorides and bromides, the gap in r²SCAN with a U was up to 1.5 eV too narrow.", "With spin–orbit coupling a gap in r²SCAN+U+rVV10 is usually too narrow, so it needn't be nearer the real one than the gap without."], "caution": "Some of these results are doubtful; see the notes after them.", "values": {"magnetic_order": "antiferromagnetic", "kind_of_order_is_decided_in_this_method": true, "net_moment_μB_per_formula_unit": 0.0, "site_moments_μB": {"Mn": [4.43, -4.43]}, "with_spin_orbit": {"sizes_of_spin_moments_μB": {"Mn": 4.43}}, "without_it_on_the_same_k_points": {"sizes_of_spin_moments_μB": {"Mn": 4.43}}, "list_of_orders": [{"order": "the ground state's order (spins opposed in all of the Mn–Mn pairs at 5.72 Å and all at 6.87 Å)", "energy_meV_per_magnetic_atom": -1.1}, {"order": "spins opposed in half of the Mn–Mn pairs at 5.72 Å and none at 6.87 Å", "energy_meV_per_magnetic_atom": -1.1}, {"order": "spins opposed in none of the Mn–Mn pairs at 5.72 Å and all at 6.87 Å", "energy_meV_per_magnetic_atom": -1.0}, {"order": "spins opposed in all of the Mn–Mn pairs at 5.72 Å and half at 6.87 Å", "energy_meV_per_magnetic_atom": -0.8}, {"order": "parallel spins", "energy_meV_per_magnetic_atom": 0}]}, "structure": {"cell": {"a": 9.375, "b": 12.77, "c": 10.219, "beta": 112.75}, "sites": [["Pb", "4a", 0, 0, 0], ["Mn", "4e", 0, 0.3199, 0.25], ["In", "4e", 0, 0.6464, 0.25], ["Br", "4e", 0, 0.888, 0.25], ["Br", "8f", 0.1377, 0.2094, 0.1321], ["Br", "8f", 0.1733, 0.4286, 0.4574]], "relaxed_in": "r²SCAN+U+rVV10 (U = 1.7 eV on Mn)", "starting_structure": "a calculated one from the Alexandria database"}, "ground_state": {"method": "r²SCAN+U+rVV10", "program": "dft", "energy_above_hull_meV_per_atom": 87}, "notes_on_the_results": {"notes": ["By their coarse meshes of k-points, the list's energies can be several meV off.", "Spins are opposed in all of the Mn–Mn pairs at 5.72 Å and in all at 6.87 Å. The spins form alternating (001) layers, 4.7 Å apart.", "This is the lowest state found from nine collinear starts. The list's distances and energies, per Mn, are from rougher runs with fewer k-points, on the structure relaxed from parallel spins. With the full k-points, and relaxed only where that promised a gain, this state lies 1.1 meV per Mn below parallel spins. Relaxing this order promised next to no gain, so its structure is the one to which the parallel start relaxed. The list leaves out further states, from −0.7 up."]}}